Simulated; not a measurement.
{"formula": "Sc2(HPO3)3", "space_group": "P6_3/m", "property": "orbital make-up of the electronic states", "method": {"name": "r²SCAN, with Löwdin's projections of the states", "program": "our DFT code", "known_error": "In our tests on 61 crystals, our DFT code and VASP agreed within 0.05 eV on a centre and 1 point on a share nine times in ten, but another choice of orbitals often changes a share by 10 to 60% of itself, and typically moves a centre by 0.1 eV, or by 0.3 for an early metal's d and 0.7 for a metal's p."}, "notes": ["Our DFT code projects the states on free atoms' orbitals, made orthogonal by Löwdin's method, and our own script averages over energy, so counts and shares are approximate.", "A shell's centre is the mean energy of the middle 80% of its filled states, over all its element's atoms, and its marks are the means around their 10% and 90% points. Its count includes its share of the bonds, so a formally empty shell has one too.", "What a shell has below the lowest energy that is counted, as in the 2s bands of N, O and F, is left out, so its count can be short.", "Energies are from the valence-band top, and states are counted down to −12 eV. A shell may have gaps between its marks, so its centre is a mean and needn't be a level. Weight in a distant band can pull a mark far out, and the centre too.", "The shares of the highest filled and the lowest empty state are means over any states that are degenerate with them. Those within 0.3 eV can differ, since a flatter band nearby can outweigh that state.", "The rest of the states lies in shells that aren't named, such as most elements' outer s, or in no orbital, as between the atoms. Most metals' empty p shells aren't projected on, so their neighbours' counts and shares take in part of that weight.", "The d shell of Sc is wide enough to take in part of the neighbours' states, so its weight in the filled states can be too high.", "The remaining notes are on the crystal's structure and ground state.", "The gap in r²SCAN is typically 20 to 30% too narrow, by our tests."], "values": {"filled_shells": {"Sc 3d": {"electrons_per_atom": 1.1, "centre_eV": -2.88, "lower_mark_eV": -5.9, "upper_mark_eV": -0.7}, "H 1s": {"electrons_per_atom": 1.1, "centre_eV": -3.24, "lower_mark_eV": -7.7, "upper_mark_eV": -0.5}, "P 3p": {"electrons_per_atom": 1.4, "centre_eV": -4.66, "lower_mark_eV": -6.4, "upper_mark_eV": -3.0}, "O 2p": {"electrons_per_atom": 5.0, "centre_eV": -2.16, "lower_mark_eV": -5.4, "upper_mark_eV": -0.2}}, "shares_within_0.3_eV_of_the_valence_band_top_percent": {"O 2p": 95, "Sc 3d": 2, "H 1s": 1, "the rest": 1}, "shares_within_0.3_eV_of_the_conduction_band_bottom_percent": {"Sc 3d": 87, "O 2p": 4, "P 3p": 2, "the rest": 7}, "shares_of_the_highest_filled_state_percent": {"O 2p": 97, "Sc 3d": 1, "the rest": 1}, "shares_of_the_lowest_empty_state_percent": {"Sc 3d": 87, "O 2p": 3, "P 3p": 1, "the rest": 8}}, "structure": {"cell": {"a": 8.375, "c": 7.716}, "sites": [["Sc", "4f", "1/3", "2/3", 0.0459], ["H", "6h", 0.0076, 0.1766, 0.25], ["P", "6h", 0.355, 0.0421, 0.25], ["O", "6h", 0.139, 0.4997, 0.25], ["O", "12i", 0.1511, 0.7118, 0.5853]], "relaxed_in": "r²SCAN", "starting_structure": "a measured one from the Crystallography Open Database"}, "ground_state": {"method": "r²SCAN", "program": "our DFT code", "energy_above_hull_meV_per_atom": 8, "magnetic_order": "none"}, "run_times": {"this_property": ["Our DFT code, r²SCAN single point with density of states (34 atoms, 4×4×4 k-mesh, 448-point k-mesh for the density of states): 35 s on 16 vCPUs (AMD EPYC)."]}}